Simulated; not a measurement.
{"formula": "La3AgO6", "space_group": "P2/m", "property": "point defect", "of": {"defect": "Eu on La's site", "site": ["La", "2n", 0.3854, 0.5, 0.2258]}, "method": {"name": "r²SCAN supercell at one k-point, searched from several starting structures in PBEsol, corrected for its size, and set against HSE06's band edges", "program": "VASP 6.6.1, with our DFT code for the band edges and the permittivity, and pydefect 0.10.1 for the correction", "known_error": "Levels of a 4f shell weren't checked against measurement, but in r²SCAN Eu's lay 1.1 and 2.9 eV nearer the valence band, in two crystals, than an empirical model of spectra puts them; formation energies were 0.5 eV off for Schottky and Frenkel pairs, nearly all in halides, and a like calculation of neutral oxygen vacancies was 0.8 eV off."}, "notes": ["Where Eu has a partly filled d or f shell, its levels are less sure, since r²SCAN misplaces such a shell. Spin–orbit coupling is left out, though it is strong in the f shell of Eu.", "The remaining notes are on the crystal's structure and ground state.", "In our tests on oxides and fluorides of Cu or Ag that is beyond divalent, the gap in r²SCAN was typically 45 to 65% narrower than HSE06's, which may itself be too wide."], "caution": "Some of these results are doubtful; see the notes after them.", "values": {"host_band_gap_eV": 2.47, "stable_charges": [1, 0], "further_charges_may_be_stable": true, "transition_levels": [{"charges": "+1/0", "above_valence_band_eV": 0.63, "below_conduction_band_eV": 1.83}], "formation_energy_with_fermi_level_at_valence_band_top_eV": {"+1": -0.45, "0": 0.18, "-1": 2.69}, "formation_energy_with_fermi_level_in_mid_gap_eV": 0.18, "growth_for_these_energies": {"chemical_potentials_from_elements_at_0_K_eV": {"Eu": -7.01, "La": -8.38}, "in_equilibrium_with": ["solid La₂AgO₄ (structure by analogy)", "solid La₂O₃ from the Materials Project", "solid Eu₂O₃"]}, "unpaired_electrons": {"+1": 5, "0": 6}, "capture_of_a_carrier": {"charge_before": 1, "captures": "electron", "zero_phonon_line_eV": 1.83, "relaxation_energy_eV": 0.33, "mean_phonon_energy_meV": 48, "huang_rhys_factor": 6.8, "classical_barrier_to_nonradiative_capture_eV": 1.74, "emission_peak_if_radiative_eV": 1.51, "emission_width_at_300_K_eV": 0.34}}, "structure": {"cell": {"a": 3.979, "b": 5.754, "c": 6.978, "beta": 104.16}, "sites": [["Ag", "1a", 0, 0, 0], ["La", "1c", 0, 0, 0.5], ["La", "2n", 0.3854, 0.5, 0.2258], ["O", "2l", 0.5, 0.2538, 0.5], ["O", "4o", 0.1375, 0.2487, 0.8332]], "relaxed_in": "r²SCAN", "starting_structure": "a calculated one, made by putting other elements into a structure from the Materials Project or the Crystallography Open Database and relaxing it with the learned potential PET-OMat"}, "ground_state": {"method": "r²SCAN", "program": "our DFT code", "energy_above_hull_meV_per_atom": 0, "magnetic_order": "none"}, "notes_on_the_results": {"notes": ["Charges from +2 to −4 were calculated, in a supercell of 60 atoms whose images lie 10.5 Å apart. There, at one mean-value k-point, away from Γ, VASP relaxed 25 defect structures with PBEsol, and then, with r²SCAN, the best at each charge that the defect held. A relaxation stops, often at its first step in the second functional, once it is predicted to gain under 4 meV more in the first or 8 meV in the second, and that gain is counted. One that runs out of steps may have up to 50 meV left. The size correction (after Kumagai and Oba) uses a static permittivity of 15 to 22 by axis. Of two sites it is on the one that is lowest at a charge of 0, by 0.12 eV in PBEsol. Its other charges were started only there, and on another site its levels may differ.", "Aligned by the mean electrostatic potential, HSE06's valence-band top lies 0.76 eV below r²SCAN's, and its conduction-band bottom 0.32 eV above r²SCAN's, whose gap is 1.39 eV with the supercell's settings. Unless it is said below, a deep level stays put while those edges move, so its depth changes by that edge's shift.", "No negative state was found to be stable in the gap (though the crossing (0/−1) lies only 0.04 eV inside the conduction band).", "At a charge of 0, with six unpaired electrons and 97% of the atoms' spin on one Eu, it has 6 O at 2.27 to 2.47 Å, where La had 6 O at 2.33 to 2.50 Å. At a charge of +1, with five unpaired electrons and 85% of the atoms' spin on one Eu, it has 6 O at 2.25 to 2.45 Å, where La had 6 O at 2.33 to 2.50 Å.", "By these energies the crystal can't form from O₂ at 1000 K and 1 bar (−1.10 eV for O), so the growth that needs the least of that gas is taken, whether or not it is the best.", "At a charge of +1 the defect can capture an electron from the conduction-band bottom, which frees 1.83 eV. The atoms then move, by 1.2 amu^½ Å in mass-weighted distance, and give 0.33 eV to phonons, so the emission peaks at 1.51 eV. Of that relaxation, 0.23 eV is the correction for the cell's size, mostly for the ions' polarisation beyond it. The motion and its forces are only those within the cell. By the forces that set off that motion, the phonons' mean energy is 48 meV, and so the Huang–Rhys factor is 6.8. That makes the band 0.29 eV wide at half its height in the cold, and 0.34 eV at 300 K. The two states' parabolas cross 1.7 eV up, which is the classical barrier to capture without light. Any error in HSE06's gap passes into these energies. Stiff modes rule the phonons' mean energy, so the Huang–Rhys factor is a lower bound. This isn't the light of a transition within Eu's own d or f shells, which wasn't calculated. The electron is taken from its band's edge, though by this method it first traps itself in this crystal, by 0.42 eV, which would lower the zero-phonon line by as much. In our tests in GaN, this method's emission peaks were 0.15 to 0.9 eV too low.", "These further numbers aren't settled. A state at a charge of −4 isn't counted, since a carrier is too loosely held for this method to be trusted on its energy. If it is counted, then by r²SCAN's own states, at +1, 0, −1, −2, −3 and −4, (0/−4) lies 0.12 eV below the conduction-band bottom. A carrier in a wide orbital is counted from its band edge there, and moves with it from r²SCAN to HSE06. The energy of so spread an electron depends on the cell. At its one k-point, the perfect crystal's lowest empty level lies 0.31 eV above the conduction-band bottom.", "These numbers aren't settled, and are only for information. With the Fermi level at the valence-band top, the formation energy came out at 5.23 eV at a charge of −2 and 7.80 eV at −3.", "With the Fermi level less than 0.45 eV above the valence-band top its energy is below zero, so it would form until it had pushed the Fermi level back.", "At a charge of −1, where it isn't stable, the last carriers may be the band's own, which only so small a cell holds near the defect. The level (+1/0) lies inside r²SCAN's own valence band, and would leave the gap if it moved with that edge to HSE06's. Each charge's spin was set by Hund's rule. An electron that might trap itself beside it wasn't sought. Only the nearest neighbours are listed, so longer bonds may be left out. HSE06 often makes so wide a gap too narrow, by a few tenths of an eV or, in the widest, by over 2 eV, so levels may lie further from one edge or both than is given, and one just inside the true gap may be missed. The edges' error also passes into the formation energies of charged states, and of those with a shallow or localised carrier.", "The remaining notes are on the crystal's structure and ground state.", "The crystal's relaxation began in space group P-1 with 10 atoms in the primitive cell, and ended within 0.03 Å of the higher symmetry of space group P2/m."]}, "run_times": {"this_property": ["Our DFT code, r²SCAN single point (10 atoms, 60 k-points): 18 s on 4 vCPUs (Intel Xeon).", "Our DFT code, r²SCAN single point (10 atoms, 256 k-points): 6 s on 16 vCPUs (AMD EPYC).", "Our DFT code, HSE06 single point with band energies (10 atoms, 108 k-points, bands at 4 k-points): 3.4 min on 16 vCPUs (Intel Xeon).", "Our DFT code, r²SCAN single point with band energies (10 atoms, 128 k-points, bands at 4 k-points): 22 s on 4 vCPUs (Intel Xeon).", "Our DFT code, r²SCAN DFPT Γ-point phonons, permittivity and Born charges with their ground state (10 atoms, 90 k-points, further k-points of its own for the field's response): 38 s on 16 vCPUs (AMD EPYC).", "pydefect, finite-size charge corrections, 27 runs: 2 to 3 s each on 4 vCPUs (AMD EPYC), summing to 64 s.", "Its runs, timed or not, include those on the perfect crystal, and any on an element, but not those behind its hull of competing phases."]}}